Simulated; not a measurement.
{"formula": "Hf2MoB2", "space_group": "P4/mbm", "property": "relaxed structure and formation energy", "method": {"name": "r²SCAN", "program": "dft", "known_error": "On alloys and other crystals with few anions or none in our tests, it missed measured formation enthalpies by 0.05 eV per atom and volumes by 1.5% on average. Its competing phases and elements may have used any of our builds. Put on one zero, their energies agreed within 0.13 meV per atom in nine of ten, but about one magnetic run in fifty ended in another state."}, "notes": ["A learned potential took the relaxation's first steps, and DFT finished it. No distortion of lower symmetry was looked for, except any that an order of spins or orbitals brings, so the crystal may be unstable against one.", "The values with spin–orbit coupling rest on a further run, with no atom moved. All the others leave it out.", "The hull is built from a list of measured and predicted phases of these elements, in the same method. Most of those were relaxed by a learned potential and then loosely by DFT, which in a few left the potential's cell as it was.", "In our tests the cohesive energies of 22 transition metals missed by 0.4 eV per atom on average, and a compound carries its elements' errors in proportion.", "The states at the Fermi level are averaged over about 0.1 eV.", "The formation energy is relative to hcp Hf, bcc Mo and α-rhombohedral B.", "Our list of phases has no other structure of this formula, so none was compared."], "structure": {"cell": {"a": 6.289, "c": 3.366}, "sites": [["Hf", "4g", 0.1846, 0.6846, 0], ["Mo", "2b", 0, 0, 0.5], ["B", "4h", 0.3967, 0.8967, 0.5]], "relaxed_in": "r²SCAN", "before_relaxation": {"source": "a calculated one from the Alexandria database", "space_group": "P4/mbm", "cell": {"a": 6.303, "c": 3.383}, "sites": [["Hf", "4g", 0.1843, 0.6843, 0], ["Mo", "2b", 0, 0, 0.5], ["B", "4h", 0.3969, 0.8969, 0.5]]}}, "values": {"formation_energy_eV_per_atom": -0.665, "energy_above_hull_meV_per_atom": 28, "cohesive_energy_eV_per_atom": 6.81, "band_gap_eV": 0.0, "states_at_fermi_level_per_eV_per_atom": 0.45, "unenhanced_sommerfeld_coefficient_mJ_per_K2_per_mol_of_atoms": 1.07, "density_g_per_cm3": 11.84, "volume_Å3_per_atom": 13.32, "magnetic_order": "none", "formation_energy_with_spin_orbit_eV_per_atom": -0.668, "band_gap_with_spin_orbit_eV": 0.0, "states_at_fermi_level_with_spin_orbit_per_eV_per_atom": 0.46, "dimensions_of_bonding": 3, "is_polar": false, "nearest_neighbours_Å": {"B–B": 1.84, "Hf–B": 2.52, "Mo–B": 2.58}, "neighbours": {"Hf": "6 B (4 at 2.52 and 2 at 2.53 Å), 4 Mo at 2.85 Å and 7 Hf (4 at 3.25, 1 at 3.28 and 2 at 3.37 Å)", "Mo": "4 B at 2.58 Å, 8 Hf at 2.85 Å and 2 Mo at 3.37 Å", "B": "1 B at 1.84 Å, 6 Hf (4 at 2.52 and 2 at 2.53 Å) and 2 Mo at 2.58 Å"}, "lowest_mixture_of_other_formulas": [{"formula": "HfB2", "space_group": "P6/mmm", "share_of_atoms": 0.577, "formation_energy_eV_per_atom": -1.07, "structure_is_from": "the Materials Project"}, {"formula": "Hf9Mo4B", "space_group": "P6_3/mmc", "share_of_atoms": 0.215, "formation_energy_eV_per_atom": -0.192, "structure_is_from": "the Materials Project"}, {"formula": "HfMo2", "space_group": "Fd-3m", "share_of_atoms": 0.208, "formation_energy_eV_per_atom": -0.166, "structure_is_from": "the Materials Project"}], "energy_above_that_mixture_meV_per_atom": 28}, "notes_on_the_results": {"notes": ["The relaxed crystal is itself among the listed phases, one built by analogy with a form of Hf₂MoSi₂.", "No lower state came from starting with parallel or opposed spins."]}, "run_times": {"relaxation_and_ground_state": ["The learned potential PET-MAD, first guess at the structure, which DFT may not use (10 atoms): 13 s on 4 vCPUs (AMD EPYC).", "r²SCAN single point, 11 runs: from 8 s (10 atoms, 224 k-points, light settings) to 30 s (20 atoms, 128 k-points, spin-polarised, light settings) on 4 vCPUs (AMD EPYC), summing to 2.8 min.", "r²SCAN single point, 2 runs (20 atoms, spin-polarised, light settings): 10 s (160 k-points) and 17 s (112 k-points) on 16 vCPUs (AMD EPYC).", "r²SCAN relaxation (10 atoms, 300 k-points, 6 steps): 20 s on 4 vCPUs (AMD EPYC).", "r²SCAN single point with band energies (10 atoms, 350 k-points, bands at 165 k-points): 7 s on 16 vCPUs (AMD EPYC).", "r²SCAN single point with density of states (10 atoms, 225 k-points, 1,800-point k-mesh for the density of states): 9 s on 16 vCPUs (AMD EPYC).", "r²SCAN+SOC single point with density of states (10 atoms, 225 k-points, 1,800-point k-mesh for the density of states): 23 s on 16 vCPUs (AMD EPYC).", "Together these used 31 vCPU-minutes."]}}